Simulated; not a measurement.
{"formula": "MgAgInGa", "space_group": "R3m", "property": "Bader charges", "method": {"name": "r²SCAN, with Bader's analysis of the density", "program": "our DFT code", "known_error": "In our tests on over 100 crystals, our DFT code's and VASP's mean charges of an element differed by 0.01 e in the median, and by about 0.3 e at most, in perchlorates, where our DFT code's match a calculation with all the electrons."}, "notes": ["A Bader charge is not an oxidation state: in a salt it's usually smaller, and in an alloy it also counts how the atoms share the space.", "Our own script averages the atoms' charges, and gives any maximum of the density on a bond between two like atoms of a non-metal or metalloid to those atoms.", "Electrons between the atoms, as in an electride, count as an atom's unless the density has a maximum there."], "values": {"mean_charges_e": {"Mg": 1.55, "Ag": -0.86, "In": -0.16, "Ga": -0.52}, "mean_basin_volumes_Å3": {"Mg": 7.2, "Ag": 25.5, "In": 27.8, "Ga": 23.1}}, "structure": {"cell": {"a": 4.499, "c": 14.304}, "sites": [["Mg", "3a", 0, 0, 0], ["Ag", "3a", 0, 0, 0.4136], ["In", "3a", 0, 0, 0.2143], ["Ga", "3a", 0, 0, 0.7951]], "relaxed_in": "r²SCAN", "starting_structure": "a calculated one from the Alexandria database"}, "ground_state": {"method": "r²SCAN", "program": "our DFT code", "energy_above_hull_meV_per_atom": 53, "magnetic_order": "none"}, "notes_on_the_results": {"notes": ["The remaining notes are on the crystal's structure and ground state.", "The crystal's relaxation began in space group Cm with 4 atoms in the primitive cell, and ended within 0.03 Å of the higher symmetry of space group R3m."]}, "run_times": {"this_property": ["Our DFT code, r²SCAN single point with Bader charges (4 atoms, 2,560 k-points): 23 s on 16 vCPUs (AMD EPYC)."]}}